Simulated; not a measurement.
{"formula": "Nb6NiRu", "space_group": "Pm-3", "property": "magnetic ground state among collinear orders", "method": {"name": "r²SCAN", "program": "dft", "known_error": "On metals of V to Ni other than oxides and halides in our tests, it told rightly whether a magnet has a net moment or is an antiferromagnet in 82 of 96, made strong magnets' net moments 14% too large on average, and gave moments to 13 of 22 that have no magnetic order. Its competing phases and elements may have used any of our builds. Put on one zero, their energies agreed within 0.13 meV per atom in nine of ten, but about one magnetic run in fifty ended in another state."}, "notes": ["The moments are spins alone, and a site's is that within a sphere whose radius is about 0.4 of its atom's shortest bond.", "The polarisation is averaged over about 0.1 eV.", "Moments that are too large can reverse the polarisation's sign, as they do in iron.", "In our tests r²SCAN made most magnetic metals' net moments too large, a few by over half. A weak moment can be several times too large, and even a large one may not be real."], "caution": "Some of these results are doubtful; see the notes after them.", "structure": {"cell": {"a": 5.109}, "sites": [["Nb", "6f", 0.2506, 0, 0.5], ["Ni", "1a", 0, 0, 0], ["Ru", "1b", 0.5, 0.5, 0.5]], "relaxed_in": "r²SCAN", "starting_structure": "a calculated one, made by putting other elements into a structure from the Materials Project or the Crystallography Open Database and relaxing it with the learned potential PET-OMat"}, "values": {"magnetic_order": "ferromagnetic", "kind_of_order_is_decided_in_this_method": false, "net_moment_μB_per_formula_unit": 0.29, "magnetisation_T": 0.026, "site_moments_μB": {"Ni": 0.17}, "spin_polarisation_at_fermi_level_percent": 1, "list_of_orders": [{"order": "parallel spins", "energy_meV_per_magnetic_atom": 0}, {"order": "no moments", "energy_meV_per_magnetic_atom": 3.3}]}, "ground_state": {"method": "r²SCAN", "program": "dft", "energy_above_hull_meV_per_atom": 42}, "notes_on_the_results": {"notes": ["By their coarse meshes of k-points, the list's energies can be several meV off.", "The magnetic order is undecided, since the lowest states are too close to rank with confidence. The values are for one of them. DFT often gives a metal weak moments that the real one lacks, so this one's may not be real.", "This is the lowest state found from five collinear starts. The list's distances and energies, per Ni, are from rougher runs with fewer k-points, on the structure relaxed from parallel spins. With the full k-points, and relaxed only where that promised a gain, the best other state lies 0.8 meV per Ni higher."]}}